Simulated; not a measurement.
{"formula": "SnGe3O8", "space_group": "Immm", "property": "point defect", "of": {"defect": "interstitial H"}, "method": {"name": "HSE06 supercell at one k-point, with the atoms relaxed from where r²SCAN left them after a search in PBEsol, and corrected for its size, with r²SCAN's changes of energy in a larger supercell of 252 atoms", "program": "VASP 6.6.1, with our DFT code for the band gap and the permittivities, and pydefect 0.10.1 for the correction", "known_error": "Hydrogen's levels were 0.09 eV from measured ones on average in eight semiconductors, though in wide gaps it came out deep where a shallow state is also seen; those tests had no larger supercell and no relaxation in the hybrid."}, "notes": ["Charges from +1 to −1 were calculated, in a supercell of 96 atoms whose images lie 10.8 Å apart. There, at one mean-value k-point, away from Γ, VASP relaxed 14 defect structures with PBEsol, and then, with r²SCAN, the best at each charge that the defect held. A relaxation stops, often at its first step in the second functional, once it is predicted to gain under 4 meV more in the first or 8 meV in the second, and that gain is counted. One that runs out of steps may have up to 50 meV left. The size correction (after Kumagai and Oba) uses a static permittivity of 10.8 to 19.6 by axis.", "Only its likeliest places were calculated, so a lower one may have been missed. Only the nearest neighbours are listed, so longer bonds may be left out.", "The remaining notes are on the crystal's structure and ground state.", "The gap of an oxide of Zn, Cd, In or tetravalent Sn in r²SCAN is often half the real one."], "caution": "Some of these results are doubtful; see the notes after them.", "values": {"host_band_gap_eV": 3.3, "stable_charges": [1, 0], "transition_levels": [{"charges": "+1/0", "above_valence_band_eV": 3.28, "below_conduction_band_eV": 0.02, "kind": "shallow donor"}]}, "structure": {"cell": {"a": 5.914, "b": 6.322, "c": 6.424}, "sites": [["Sn", "2a", 0, 0, 0], ["Ge", "2b", 0, 0.5, 0.5], ["Ge", "4f", 0.2527, 0.5, 0], ["O", "4i", 0, 0, 0.3144], ["O", "4j", 0.5, 0, 0.3107], ["O", "8n", 0.2667, 0.1998, 0]], "relaxed_in": "r²SCAN", "starting_structure": "an ordered model of a disordered alloy, made by putting other elements into a structure from the Materials Project or the Crystallography Open Database and relaxing it with the learned potential PET-OMat"}, "ground_state": {"method": "r²SCAN", "program": "our DFT code", "energy_above_hull_meV_per_atom": 42, "magnetic_order": "none"}, "notes_on_the_results": {"notes": ["VASP then relaxed the perfect cell and two of the defect's structures in HSE06, on the same lattice. The perfect cell's atoms hardly moved. The valence-band top is the perfect cell's highest level, moved by r²SCAN's step from its k-point to the true top. The gap of 3.30 eV is HSE06's by our DFT code on r²SCAN's structure, plus the 0.02 eV by which relaxing widened it at the cell's k-point. These values leave out spin–orbit coupling, which hardly changes the ground state's gap.", "With r²SCAN, VASP also relaxed the states that are stable or nearly so in a larger supercell, of 252 atoms whose images lie 14.1 Å apart, and corrected them likewise. That changed their energies by 0.00 eV at +1. HSE06 wasn't run in that cell, and its energies at those charges are given the same changes.", "As the Fermi level rises through the gap, the defect's charge goes from +1 to 0. (+1/0) is shallow: no deeper state of its electron was found, and a hydrogen-like model with a calculated band mass of 0.25 free-electron masses binds it by roughly 0.017 eV. No negative state was found to be stable in the gap.", "Counting from the valence-band top, the study from r²SCAN's energies, in HSE06's gap of 3.28 eV on r²SCAN's structure, has (+1/0) shallow, about 0.017 eV from the conduction-band bottom by a hydrogen-like model.", "At a charge of +1, it has 1 O at 0.99 Å.", "In HSE06 some of the charge is in a band at a charge of 0, so that state is left out.", "The defect's own relaxation in HSE06 gained 0.01 eV at +1.", "From H₂ gas at 1000 K and 1 bar, whatever else that would form, H⁺ costs −1.85 eV with the Fermi level at the valence-band top.", "These further numbers aren't settled. A state at a charge of 0 isn't counted, since some of the charge is in a band. If it is counted, then by HSE06's own states, at +1 and 0, (+1/0) lies 0.75 eV inside the conduction band. The energy of so spread an electron depends on the cell. At its one k-point, the perfect crystal's lowest empty level lies 1.05 eV above the conduction-band bottom, and the electron gains up to 0.14 eV by exchange with itself.", "A shallow level's depth isn't the hybrid's own, since the model takes its mass and permittivity from the study in r²SCAN. HSE06 often makes so wide a gap too narrow, by a few tenths of an eV or, in the widest, by over 2 eV, so levels may lie further from one edge or both than is given, and one just inside the true gap may be missed."]}, "run_times": {"this_property": ["Our DFT code, r²SCAN single point (12 atoms, 72 k-points): 5 s on 4 vCPUs (Intel Xeon 6975P-C).", "Our DFT code, HSE06 single point (12 atoms, 108 k-points): 17 s on 16 vCPUs (AMD EPYC).", "Our DFT code, r²SCAN single point with band energies (12 atoms, 192 k-points, bands at 4 k-points): 6 s on 4 vCPUs (AMD EPYC 9R45).", "Our DFT code, r²SCAN DFPT Γ-point phonons, permittivity and Born charges with their ground state (12 atoms, 5×5×5 k-mesh, further k-points of its own for the field's response): 95 s on 4 vCPUs (Intel Xeon 6975P-C).", "pydefect, finite-size charge corrections, 18 runs: 2 to 3 s each on 4 vCPUs (AMD EPYC), summing to 44 s.", "Its runs, timed or not, include those on the perfect crystal, and the semilocal search for the defect's structures."]}}